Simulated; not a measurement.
{"formula": "CoScF5", "space_group": "C2/c", "property": "altermagnetism and spin splitting", "method": {"name": "r²SCAN+U (U = 2.3 eV on Co)", "program": "dft", "known_error": "Its classing of a given order agreed with a second analysis for all 137 antiferromagnets in our tests, so it is as sure as the calculated order and structure."}, "notes": ["The remaining notes are on the crystal's structure and ground state.", "In our tests on five chlorides and bromides, the gap in r²SCAN with a U was up to 1.5 eV too narrow. We have tested no fluoride, whose gap may be several eV too narrow.", "r²SCAN+U can choose the wrong magnetic order, or give one to a crystal that really has none."], "values": {"is_altermagnet": false, "largest_spin_moment_within_a_sphere_μB": 2.6}, "structure": {"cell": {"a": 8.688, "b": 6.324, "c": 7.676, "beta": 116.09}, "sites": [["Co", "4e", 0, 0.4715, 0.25], ["Sc", "4a", 0, 0, 0], ["F", "4e", 0, 0.1194, 0.25], ["F", "8f", 0.0312, 0.3037, 0.9512], ["F", "8f", 0.2492, 0.4512, 0.361]], "relaxed_in": "r²SCAN+U (U = 2.3 eV on Co)", "starting_structure": "a calculated one from the Alexandria database"}, "ground_state": {"method": "r²SCAN+U", "program": "dft", "energy_above_hull_meV_per_atom": 82, "magnetic_order": "antiferromagnetic"}, "notes_on_the_results": {"notes": ["In the calculated order, spins are opposed in all of the Co–Co pairs at 3.86 Å and in all at 5.17 Å. The real crystal's pattern can be another.", "It isn't an altermagnet, since an inversion takes one spin's atoms to the other's, which makes the two spins' bands the same at every k-point. None of the orders that were searched is one."]}}